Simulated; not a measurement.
{"formula": "Ge2SiSe6", "space_group": "C2/c", "property": "electric field gradients and quadrupole couplings", "method": {"name": "r²SCAN+rVV10", "program": "dft", "known_error": "In our tests on 74 crystals, 83 quadrupole couplings of various elements lay typically 10% from the measured ones, and within 25% four times in five, though small ones can be far off."}, "notes": ["The gradients are for atoms at rest. Vzz is the tensor's principal value of largest size. A coupling is the size of eQVzz/h, for the isotope's tabulated quadrupole moment Q (Stone, IAEA, INDC(NDS)-0833, 2021). A site's number counts its element's sites in the structure's order.", "The remaining notes are on the crystal's structure and ground state.", "The gap in r²SCAN+rVV10 is typically 20 to 30% too narrow, by our tests."], "structure": {"cell": {"a": 13.059, "b": 13.3, "c": 6.125, "beta": 115.54}, "sites": [["Ge", "8f", 0.2129, 0.0855, 0.3694], ["Si", "4e", 0, 0.301, 0.25], ["Se", "8f", 0.0974, 0.4013, 0.5819], ["Se", "8f", 0.1134, 0.2216, 0.1092], ["Se", "8f", 0.1529, 0.0737, 0.6799]], "relaxed_in": "r²SCAN+rVV10", "starting_structure": "a calculated one from the Alexandria database"}, "values": {"sites": {"Ge": {"Vzz_1e21_V_per_m2": -2.66, "asymmetry": 0.66, "Vzz_axis": "at 25° to its shortest bond (to Se)", "isotope": "73Ge", "quadrupole_coupling_size_MHz": 12.6, "highest_NQR_line_MHz": 2.03}, "Si": {"Vzz_1e21_V_per_m2": -1.02, "asymmetry": 0.22}, "Se1": {"Vzz_1e21_V_per_m2": -38.4, "asymmetry": 0.63}, "Se2": {"Vzz_1e21_V_per_m2": -38.8, "asymmetry": 0.6}, "Se3": {"Vzz_1e21_V_per_m2": -43.2, "asymmetry": 0.5}}}, "ground_state": {"method": "r²SCAN+rVV10", "program": "dft", "energy_above_hull_meV_per_atom": 51, "magnetic_order": "none"}, "notes_on_the_results": {"notes": ["By Löwdin's projections, Ge's p orbital along the axis of Vzz holds 0.76 electrons, and the two across it 0.75 each on average. These counts move charge from anions to cations, so they compare only between sites with like neighbours, and to about 0.03 electron. In our tests an imbalance of under 0.2 electron followed the gradient poorly."]}, "run_times": {"this_property": ["r²SCAN+rVV10 single point with electric field gradients (18 atoms, 90 k-points): 17 s on 16 vCPUs (AMD EPYC).", "r²SCAN+rVV10 single point (18 atoms, 90 k-points): 28 s on 16 vCPUs (AMD EPYC).", "Together these used 12 vCPU-minutes."]}}